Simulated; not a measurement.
{"formula": "Cs2InTiBr6", "space_group": "C2/m", "property": "band gap", "method": {"name": "HSE06, without phonons or spin–orbit coupling", "program": "dft", "known_error": "In our tests on 44 magnetic insulators of 3d metals, HSE06 missed the measured gap, mostly an edge of absorption, by 0.7 eV on average, and was usually too wide."}, "notes": ["HSE06 can hold up moments and open a false gap in a compound that is really a metal, as many with one d electron or a mixed valence are.", "HSE06 with spin–orbit coupling isn't set up here for magnets.", "Spin–orbit coupling, which is left out, may change this gap.", "The remaining notes are on the crystal's structure and ground state.", "r²SCAN+U+rVV10 can choose the wrong magnetic order, or give one to a crystal that really has none.", "A U can give moments to a compound with one d electron that really has none, as it does the metal SrVO₃, and VO₂, whose ions really pair.", "With a U, an order of the d orbitals can distort a crystal far more than it really does."], "structure": {"cell": {"a": 13.382, "b": 7.607, "c": 15.568, "beta": 107.73}, "sites": [["Cs", "4i", 0.1312, 0, 0.3949], ["Cs", "4i", 0.2997, 0, 0.9056], ["In", "4i", 0.4165, 0, 0.2437], ["Ti", "2a", 0, 0, 0], ["Ti", "2d", 0, 0.5, 0.5], ["Br", "4i", 0.1958, 0, 0.1], ["Br", "4i", 0.3716, 0, 0.599], ["Br", "8j", 0.04, 0.2373, 0.8959], ["Br", "8j", 0.1149, 0.2582, 0.6021]], "relaxed_in": "r²SCAN+U+rVV10 (U = 1.4 eV on Ti)", "starting_structure": "a calculated one from the Alexandria database"}, "values": {"band_gap_eV": 2.15, "gap_type": "direct", "valence_top_at": "Γ", "conduction_bottom_at": "Γ", "least_direct_gap_eV": 2.15, "band_gap_with_spin_orbit_eV": null, "sizes_of_the_largest_moments_within_atomic_spheres_μB": {"Ti": 0.88}}, "ground_state": {"method": "r²SCAN+U+rVV10", "program": "dft", "energy_above_hull_meV_per_atom": 51, "band_gap_eV": 1.41, "magnetic_order": "ferrimagnetic", "kind_of_order_is_decided_in_this_method": false}, "notes_on_the_results": {"notes": ["Both edges belong to the spin of the negative moments.", "The remaining notes are on the crystal's structure and ground state.", "The crystal's relaxation began in space group R-3m with 20 atoms in the primitive cell, and didn't keep that symmetry.", "The magnetic order is undecided, since the lowest states are too close to rank with confidence. Its opposed Ti moments are equal, as in an antiferromagnet, and it counts as ferrimagnetic only because no symmetry relates their sites. The spins lie 7.6 Å or more apart and hardly couple, so they would be paramagnetic at all but the lowest temperatures."]}, "run_times": {"this_property": ["HSE06 single point with band energies (20 atoms, 15 k-points, bands at 6 k-points, spin-polarised): 86 s on 32 vCPUs (Intel Xeon)."]}}